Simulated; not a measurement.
{"formula": "HgCd3Se4", "space_group": "P-43m", "property": "quasiparticle band gap", "method": {"name": "G₀W₀ from r²SCAN, without phonons or spin–orbit coupling, but for the values that name the coupling", "program": "dft", "known_error": "In our tests on 16 semiconductors with heavy atoms, none an oxide, G₀W₀ from r²SCAN missed the measured band gap by 0.2 eV on average without spin–orbit coupling, and by 0.13 with it."}, "notes": ["For the gap with spin–orbit coupling, each band edge is moved as the coupling moves it in r²SCAN.", "The DFT code gives the quasiparticle levels, and our own scripts extrapolate them in plane waves and k-points and interpolate them onto a denser mesh of k-points."], "structure": {"cell": {"a": 6.112}, "sites": [["Hg", "1a", 0, 0, 0], ["Cd", "3c", 0, 0.5, 0.5], ["Se", "4e", 0.2516, 0.2516, 0.2516]], "relaxed_in": "r²SCAN+rVV10", "starting_structure": "a calculated one from the Alexandria database"}, "values": {"band_gap_eV": 1.14, "gap_type": "direct", "valence_top_at": "Γ", "conduction_bottom_at": "Γ", "least_direct_gap_eV": 1.14, "numerical_error_eV": 0.07, "quasiparticle_weight_at_valence_top": 0.74, "quasiparticle_weight_at_conduction_bottom": 0.77, "gap_between_the_same_states_in_r²SCAN_eV": 0.61, "gap_between_the_same_states_with_bare_exchange_eV": 5.8, "band_gap_with_spin_orbit_eV": 1.03, "least_direct_gap_with_spin_orbit_eV": 1.03}, "ground_state": {"method": "r²SCAN+rVV10", "program": "dft", "energy_above_hull_meV_per_atom": 9, "band_gap_eV": 0.56, "band_gap_with_spin_orbit_eV": 0.45, "magnetic_order": "none"}, "notes_on_the_results": {"notes": ["G₀W₀ starts from r²SCAN without rVV10, whose gap on this structure is 0.61 eV.", "On 125 k-points, with the screening and the empty bands cut off at 100 eV, G₀W₀'s gap is an unconverged 0.98 eV. Extrapolating the mesh, from 54 and 125 points, changes that by +0.05 eV. Extrapolating the basis, by runs with harder PAW files and cutoffs of up to 260 eV on a coarser mesh, and by a remainder that is fitted to higher cutoffs in small cells, changes it by +0.10 eV. The numerical error is about ±0.07 eV, mostly from the basis."]}, "run_times": {"this_property": ["G₀W₀@r²SCAN quasiparticle energies with their ground state, 3 runs (8 atoms): from 24 s (54 k-points, 590 bands, 100 eV screening cutoff) to 50 s (5×5×5 k-mesh, 590 bands, 100 eV screening cutoff) on 16 vCPUs (AMD EPYC), summing to 98 s.", "G₀W₀@r²SCAN quasiparticle energies with their ground state, 3 runs (8 atoms, 4 k-points): from 12 s (590 bands, 100 eV screening cutoff) to 29 s (1,171 bands, 165 eV screening cutoff) on 4 vCPUs (AMD EPYC), summing to 58 s.", "r²SCAN+rVV10 single point with band energies (8 atoms, 5×5×5 k-mesh, bands at 6 k-points): 12 s on 4 vCPUs (AMD EPYC).", "r²SCAN single point, 2 runs (8 atoms): 7 s (54 k-points) and 10 s (256 k-points) on 4 vCPUs (AMD EPYC).", "r²SCAN single point with band energies, 2 runs (8 atoms, 5×5×5 k-mesh): 6 s (bands at 2 k-points) and 14 s (bands at 36 k-points) on 4 vCPUs (AMD EPYC).", "r²SCAN+SOC single point with band energies (8 atoms, 5×5×5 k-mesh, with a search for the band edges over many further k-points): 13 s on 16 vCPUs (AMD EPYC).", "Together these used 37 vCPU-minutes."]}}